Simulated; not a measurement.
{"material": "amorphous SiO₂/largely crystalline HfO₂ with an oxide layer of 50% Bi and 50% La", "family": "dipole layers between amorphous silica and largely crystalline hafnia", "design": {"dopant": "La", "codopant": "Bi", "share": 50}, "added_cations_1e14_per_cm2": {"Bi": 3.63, "La": 3.63}, "method": "Learned potentials made this structure. NEP89 quenched the two films, and PET-MAD relaxed them, and then, with every mass set to 25 u, melted the middle of the stack at 5000 K, held it at 3200 K for 4.5 ps, cooled it to 1400 K in 9 ps and then to 100 K, and relaxed it. r²SCAN at 500 eV (PAW, Γ point, dipole correction) then relaxed it for up to 12 steps, towards 0.12 eV/Å. Atoms tagged 0 stayed where the potentials put them, and those tagged 2 moved as one body. The undoped stacks' and crystalline oxides' values were calculated beforehand in the DFT code, with the same PAW files. A threshold shift is the vacuum step of a blank, which is the same stack with a layer of HfO₂, less this stack's.", "check_against_measurements": "This method missed its check: for six elements, differences between mean shifts were 0.32 V off, where 0.25 was allowed and predicting no change gives 0.44. That supports a large change's direction, and not its size. The other quantities are unchecked. No measured shift was compared for Bi.", "limits": "There is no silicon channel, gate metal or fixed charge, and the layer was put at the interface by hand. The potentials have no explicit long-range electrostatics. PET-MAD's energies favour large dipoles more than r²SCAN's do, so it probably exaggerates differences between layers. The slab's free faces can set its gap. The melt's height is fixed by an assumed volume for each oxide, which the added thickness mostly repeats.", "note": "This is one small glass. Its step scatters from glass to glass by 0.6 to 1.2 V, depending on the layer, so only the mean of many is a prediction. A state's shares are as the DFT code divides it among the atoms, and another division would give other shares.", "zero_of_the_shifts": "The blank only adds HfO₂ to HfO₂, which should shift nothing, yet its vacuum step lies 0.26 ± 0.05 V from that of the stack with no layer, for an unknown cause. So the zero of these shifts is unsure by about that much, and those from the blank were mostly more negative than the measured ones.", "threshold_shift_of_all_cells_V": {"mean": -0.727, "standard_error": 0.077, "cells": 128, "mean_from_the_stack_with_no_layer": -0.463}, "r2SCAN": {"vacuum_step_hafnia_less_silica_eV": -1.401, "slab_gap_eV": 3.476, "highest_filled_state_shares": {"O": 0.92, "Si": 0.02, "Hf": 0.0, "Bi": 0.03, "La": 0.03}, "lowest_empty_state_shares": {"O": 0.42, "Si": 0.0, "Hf": 0.12, "Bi": 0.42, "La": 0.04}, "threshold_shift_V": -0.243, "largest_force_left_eV_per_angstrom": 1.31, "dopants": {"Bi": {"effective_coordination_number": 3.14, "oxygen_bond_angstrom": 2.162, "share_of_its_oxygens_on_Si": 0.08, "share_of_its_oxygens_on_Hf": 0.75}, "La": {"effective_coordination_number": 4.86, "oxygen_bond_angstrom": 2.397, "share_of_its_oxygens_on_Si": 0.44, "share_of_its_oxygens_on_Hf": 0.44}}, "Si_O_Si_bridges": 44, "oxygens_on_one_Si": 8, "O_O_bonds": 0}, "structure_from_the_learned_potentials": {"cell_angstrom": [10.5, 10.5, 30.0], "elements": "O O O O O O Si Si Si O O O Si O Si Si Si Si O O O O O Si O O O Si O O Si O O O Si O O O Si O O Si O O O O O Si Si O Si O O O O O Si O O Si O Si O Si Si Si O O Si O O O O Hf Hf O Hf Hf O O Hf O O O Hf O O O O O O O Hf O Hf O O O O O Hf Hf O O O Hf Hf Hf O Hf O Hf O O O Hf O Hf O O O O O Hf O O O O O Hf O O Hf O Hf O O O Hf O O Hf Hf O O O O Bi La O La O O Bi O O Bi O Bi La La O O O", "tags": "11001100000011010001100001110101101101101100000100001011100001010101011112222112122221212122212121222122211211112112121221211112221211111111221211111111111111111111", "positions_angstrom": [[0.618, 5.267, 12.084], [3.035, 5.538, 10.841], [2.245, 6.961, 6.182], [9.739, 0.756, 5.395], [0.64, 1.184, 11.225], [4.635, 9.169, 13.14], [4.377, 3.445, 6.963], [8.325, 4.834, 6.744], [2.793, 5.748, 7.11], [3.972, 4.904, 6.331], [1.731, 2.239, 9.033], [9.006, 8.667, 5.723], [6.264, 2.689, 14.35], [4.911, 1.823, 14.564], [6.05, 4.673, 8.972], [7.251, 0.204, 11.359], [5.438, 9.182, 6.8], [8.047, 7.608, 6.52], [8.058, 1.578, 7.166], [2.175, 3.233, 11.532], [4.055, 7.889, 10.816], [2.16, 9.079, 7.933], [0.265, 2.458, 6.972], [9.608, 6.411, 8.754], [4.755, 3.789, 8.524], [6.84, 3.877, 10.168], [2.472, 9.836, 11.739], [0.878, 10.098, 11.503], [3.973, 8.956, 6.124], [8.609, 4.231, 12.059], [6.451, 1.424, 7.044], [7.785, 1.739, 11.488], [2.79, 4.99, 13.487], [10.213, 9.863, 7.602], [9.858, 4.764, 11.186], [10.392, 3.545, 10.268], [1.187, 9.284, 5.525], [5.5, 6.021, 9.713], [3.238, 6.441, 14.161], [9.506, 5.06, 7.856], [9.359, 6.022, 10.293], [2.201, 4.783, 12.002], [5.422, 9.258, 8.443], [1.712, 4.614, 7.582], [3.032, 2.526, 6.85], [6.487, 8.022, 6.393], [5.645, 2.652, 6.332], [3.949, 6.519, 9.935], [9.346, 2.083, 6.306], [3.34, 6.514, 8.423], [2.411, 8.58, 6.397], [6.914, 4.845, 7.59], [7.629, 9.772, 12.577], [8.411, 7.38, 8.129], [0.515, 9.379, 10.085], [7.634, 10.112, 9.849], [1.135, 2.513, 10.512], [0.404, 7.352, 8.526], [8.251, 6.157, 5.807], [1.647, 2.975, 7.604], [6.047, 0.08, 6.24], [3.452, 8.641, 12.176], [5.942, 1.275, 8.577], [7.33, 3.292, 11.615], [10.173, 9.781, 5.981], [6.07, 10.388, 9.391], [8.738, 3.546, 5.822], [5.611, 0.166, 10.938], [0.667, 8.96, 8.546], [4.82, 6.563, 14.277], [0.037, 9.692, 12.784], [6.282, 3.386, 12.843], [2.082, 9.384, 20.942], [2.089, 4.393, 23.072], [9.086, 4.387, 23.078], [0.338, 0.251, 22.781], [0.343, 6.976, 24.174], [7.425, 8.03, 20.419], [9.196, 9.387, 20.878], [7.34, 5.502, 22.794], [9.298, 0.06, 19.054], [7.34, 0.253, 22.788], [5.592, 5.832, 24.605], [0.322, 2.973, 22.59], [3.839, 1.723, 24.173], [9.33, 5.167, 16.676], [2.088, 0.583, 24.591], [7.872, 7.243, 18.279], [5.586, 3.021, 24.558], [0.466, 9.374, 18.961], [2.098, 8.276, 24.537], [3.856, 8.225, 22.585], [0.334, 1.724, 24.173], [7.573, 1.689, 14.584], [3.847, 6.978, 24.173], [0.343, 4.21, 18.945], [9.093, 8.274, 24.551], [2.068, 6.835, 20.81], [2.093, 5.836, 24.597], [2.081, 3.023, 24.54], [5.593, 9.638, 23.069], [0.36, 7.976, 20.494], [9.089, 0.578, 24.598], [3.842, 0.253, 22.779], [5.597, 8.274, 24.548], [7.33, 3.213, 20.472], [7.209, 8.926, 17.081], [5.592, 4.387, 23.081], [2.425, 6.641, 15.564], [5.394, 0.1, 19.192], [2.059, 4.138, 20.974], [3.887, 2.888, 20.384], [5.584, 0.578, 24.596], [2.222, 0.082, 16.88], [3.441, 6.747, 18.71], [7.337, 1.724, 24.18], [5.924, 0.093, 17.274], [9.088, 9.637, 23.071], [6.95, 9.172, 15.138], [9.096, 5.831, 24.602], [3.847, 2.974, 22.592], [8.746, 10.438, 17.163], [3.844, 5.5, 22.788], [2.143, 0.202, 19.314], [7.716, 4.191, 18.724], [5.556, 4.139, 20.951], [5.698, 6.972, 20.047], [9.08, 3.021, 24.556], [7.335, 2.971, 22.595], [2.091, 9.642, 23.065], [9.123, 6.836, 20.466], [0.339, 5.499, 22.788], [3.842, 7.96, 20.459], [3.734, 9.368, 19.035], [0.256, 2.833, 20.429], [9.14, 4.125, 21.004], [8.909, 1.761, 20.058], [10.324, 8.1, 15.874], [2.048, 5.374, 19.363], [5.53, 9.35, 20.935], [0.337, 8.224, 22.588], [7.345, 6.978, 24.18], [9.181, 5.642, 18.634], [7.346, 8.222, 22.59], [10.262, 1.811, 15.617], [8.378, 6.904, 14.154], [2.628, 7.532, 13.063], [5.371, 6.089, 18.034], [9.112, 10.304, 14.428], [3.782, 1.386, 18.954], [4.732, 10.262, 15.23], [3.526, 4.1, 18.865], [0.565, 6.758, 18.631], [10.106, 6.197, 14.9], [7.351, 9.653, 19.174], [1.998, 1.673, 20.687], [1.467, 2.039, 16.685], [0.49, 1.457, 18.624], [1.626, 8.141, 16.964], [8.281, 2.887, 16.553], [6.556, 7.61, 13.217], [5.458, 7.951, 17.156], [5.929, 1.765, 20.156], [6.538, 3.776, 15.528]]}, "structure_after_r2SCAN": {"cell_angstrom": [10.5, 10.5, 30.0], "elements": "O O O O O O Si Si Si O O O Si O Si Si Si Si O O O O O Si O O O Si O O Si O O O Si O O O Si O O Si O O O O O Si Si O Si O O O O O Si O O Si O Si O Si Si Si O O Si O O O O Hf Hf O Hf Hf O O Hf O O O Hf O O O O O O O Hf O Hf O O O O O Hf Hf O O O Hf Hf Hf O Hf O Hf O O O Hf O Hf O O O O O Hf O O O O O Hf O O Hf O Hf O O O Hf O O Hf Hf O O O O Bi La O La O O Bi O O Bi O Bi La La O O O", "tags": "11001100000011010001100001110101101101101100000100001011100001010101011112222112122221212122212121222122211211112112121221211112221211111111221211111111111111111111", "positions_angstrom": [[0.68, 5.235, 12.045], [3.062, 5.528, 10.797], [2.245, 6.961, 6.182], [9.739, 0.756, 5.395], [0.701, 1.14, 11.284], [4.711, 9.262, 13.175], [4.377, 3.445, 6.963], [8.325, 4.834, 6.744], [2.793, 5.748, 7.11], [3.972, 4.904, 6.331], [1.731, 2.239, 9.033], [9.006, 8.667, 5.723], [6.246, 2.913, 14.189], [4.925, 2.044, 14.481], [6.05, 4.673, 8.972], [7.478, 0.204, 11.148], [5.438, 9.182, 6.8], [8.047, 7.608, 6.52], [8.058, 1.578, 7.166], [2.219, 3.201, 11.537], [4.176, 7.858, 10.844], [2.16, 9.079, 7.933], [0.265, 2.458, 6.972], [9.608, 6.411, 8.754], [4.755, 3.789, 8.524], [6.941, 3.882, 10.08], [2.659, 9.846, 11.57], [1.051, 10.044, 11.47], [3.973, 8.956, 6.124], [8.667, 4.196, 12.052], [6.451, 1.424, 7.044], [7.896, 1.763, 11.4], [2.893, 5.006, 13.426], [10.213, 9.863, 7.602], [9.904, 4.726, 11.167], [10.42, 3.487, 10.278], [1.187, 9.284, 5.525], [5.526, 6.02, 9.698], [3.33, 6.452, 14.13], [9.506, 5.06, 7.856], [9.406, 5.998, 10.294], [2.268, 4.76, 11.964], [5.422, 9.258, 8.443], [1.712, 4.614, 7.582], [3.032, 2.526, 6.85], [6.487, 8.022, 6.393], [5.645, 2.652, 6.332], [3.986, 6.524, 9.923], [9.346, 2.083, 6.306], [3.34, 6.514, 8.423], [2.411, 8.58, 6.397], [6.914, 4.845, 7.59], [8.065, 9.727, 12.222], [8.411, 7.38, 8.129], [0.545, 9.384, 10.079], [7.751, 10.201, 9.593], [1.173, 2.473, 10.527], [0.404, 7.352, 8.526], [8.251, 6.157, 5.807], [1.647, 2.975, 7.604], [6.047, 0.08, 6.24], [3.592, 8.678, 12.17], [5.942, 1.275, 8.577], [7.379, 3.304, 11.533], [10.173, 9.781, 5.981], [6.132, 10.377, 9.336], [8.738, 3.546, 5.822], [5.809, 0.077, 10.919], [0.667, 8.96, 8.546], [4.895, 6.601, 14.336], [0.373, 9.522, 12.804], [6.211, 3.48, 12.628], [2.721, 9.785, 20.304], [2.725, 4.782, 22.468], [9.722, 4.776, 22.474], [0.973, 0.64, 22.176], [0.978, 7.365, 23.57], [8.019, 8.332, 19.845], [9.862, 9.791, 20.31], [7.976, 5.891, 22.189], [9.914, 0.484, 18.524], [7.976, 0.642, 22.183], [6.228, 6.222, 24.0], [0.958, 3.362, 21.985], [4.474, 2.112, 23.569], [9.882, 5.383, 16.284], [2.723, 0.972, 23.986], [8.423, 7.454, 17.851], [6.222, 3.41, 23.954], [1.066, 9.765, 18.342], [2.733, 8.665, 23.932], [4.492, 8.614, 21.981], [0.969, 2.114, 23.568], [7.624, 1.99, 14.267], [4.483, 7.367, 23.569], [1.006, 4.591, 18.354], [9.729, 8.663, 23.946], [2.689, 7.222, 20.188], [2.729, 6.226, 23.992], [2.717, 3.412, 23.935], [6.228, 10.027, 22.465], [0.988, 8.391, 19.92], [9.725, 0.967, 23.994], [4.478, 0.642, 22.174], [6.233, 8.664, 23.944], [7.932, 3.546, 19.917], [8.015, 9.17, 16.568], [6.228, 4.776, 22.477], [2.409, 6.576, 15.486], [6.071, 0.457, 18.65], [2.707, 4.548, 20.361], [4.516, 3.292, 19.777], [6.22, 0.967, 23.992], [2.77, 0.653, 16.408], [4.046, 7.182, 18.067], [7.972, 2.113, 23.576], [6.657, 0.442, 16.777], [9.724, 10.026, 22.467], [7.628, 9.453, 14.682], [9.731, 6.22, 23.998], [4.482, 3.363, 21.988], [9.35, 10.875, 16.64], [4.48, 5.889, 22.184], [2.792, 0.626, 18.635], [8.22, 4.502, 18.171], [6.179, 4.518, 20.369], [6.27, 7.336, 19.463], [9.716, 3.41, 23.952], [7.97, 3.36, 21.991], [2.726, 10.031, 22.461], [9.778, 7.225, 19.962], [0.975, 5.888, 22.183], [4.446, 8.36, 19.813], [4.384, 9.771, 18.35], [0.914, 3.216, 19.826], [9.765, 4.597, 20.32], [9.529, 2.148, 19.58], [10.135, 8.366, 15.658], [2.695, 5.78, 18.718], [6.142, 9.718, 20.345], [0.972, 8.613, 21.984], [7.981, 7.367, 23.576], [9.749, 5.866, 18.287], [7.982, 8.612, 21.986], [10.664, 2.318, 15.054], [8.144, 6.43, 14.201], [2.736, 7.583, 13.056], [5.958, 6.445, 17.371], [9.39, 10.881, 13.954], [4.474, 1.772, 18.392], [4.932, 10.484, 15.297], [4.173, 4.51, 18.258], [1.114, 7.164, 18.048], [10.195, 6.5, 14.491], [8.023, 9.946, 18.632], [2.64, 2.077, 20.052], [1.912, 2.581, 16.072], [1.049, 1.887, 18.081], [1.65, 8.459, 16.357], [8.591, 3.313, 16.036], [6.691, 7.824, 13.253], [6.164, 8.34, 16.539], [6.586, 2.118, 19.609], [6.583, 4.022, 15.318]]}, "run_times": ["melt and quench of 2 cells with the learned potential PET-MAD, 64 runs (164 atoms): 2,328 to 7,603 s each on 4 vCPUs (AMD EPYC, Intel Xeon).", "r²SCAN relaxation, 128 runs (164 atoms): 131 to 1,027 s each on 16 vCPUs (AMD EPYC, Intel Xeon).", "HSE06 single point, 4 runs (164 atoms): 417 to 1,067 s each on 16 vCPUs (AMD EPYC, Intel Xeon)."]}